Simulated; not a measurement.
{"formula": "Na3MnCr3Se8", "space_group": "R-3m", "property": "magnetic ground state among collinear orders", "method": {"name": "r²SCAN", "program": "dft", "known_error": "On insulators without a U in our tests, it told rightly whether a magnet has a net moment or is an antiferromagnet in 124 of 135, missed measured ordered moments by 0.4 μB on average, and gave an order to 9 of 22 that really have none. Its competing phases and elements may have used any of our builds. Put on one zero, their energies agreed within 0.13 meV per atom in nine of ten, but about one magnetic run in fifty ended in another state."}, "notes": ["The moments are spins alone, and a site's is that within a sphere whose radius is about 0.4 of its atom's shortest bond.", "A label such as Se1 counts that element's sites, in the structure's order."], "caution": "Some of these results are doubtful; see the notes after them.", "structure": {"cell": {"a": 7.417, "c": 20.598}, "sites": [["Na", "9d", 0.5, 0, 0.5], ["Mn", "3a", 0, 0, 0], ["Cr", "9e", 0.5, 0, 0], ["Se", "6c", 0, 0, 0.2657], ["Se", "18h", 0.1656, 0.8344, 0.0663]], "relaxed_in": "r²SCAN", "starting_structure": "a calculated one from the Alexandria database"}, "values": {"magnetic_order": "ferromagnetic", "kind_of_order_is_decided_in_this_method": false, "net_moment_μB_per_formula_unit": 12.0, "magnetisation_T": 0.43, "site_moments_μB": {"Mn": 3.43, "Cr": 2.93, "Se1": -0.09, "Se2": -0.12}, "list_of_orders": [{"order": "parallel spins", "energy_meV_per_magnetic_atom": 0}, {"order": "spins opposed in none of the Cr–Mn pairs at 3.71 Å, none of the Cr–Cr pairs at 3.71 Å and all of the Cr–Mn pairs at 7.19 Å", "energy_meV_per_magnetic_atom": 0.1}, {"order": "spins opposed in 1/3 of the Cr–Mn pairs at 3.71 Å, 1/3 of the Cr–Cr pairs at 3.71 Å and 1/6 of the Cr–Mn pairs at 7.19 Å", "energy_meV_per_magnetic_atom": 19.7}, {"order": "spins opposed in all of the Cr–Mn pairs at 3.71 Å, none of the Cr–Cr pairs at 3.71 Å and none of the Cr–Mn pairs at 7.19 Å", "energy_meV_per_magnetic_atom": 55}, {"order": "Cr opposed to Mn (spins opposed in all of the Cr–Mn pairs at 3.71 Å, none of the Cr–Cr pairs at 3.71 Å and all of the Cr–Mn pairs at 7.19 Å)", "energy_meV_per_magnetic_atom": 56}]}, "ground_state": {"method": "r²SCAN", "program": "dft", "energy_above_hull_meV_per_atom": 0}, "notes_on_the_results": {"notes": ["By their coarse meshes of k-points, the list's energies can be several meV off.", "The magnetic order is undecided, since the lowest states are too close to rank with confidence. One of them has opposed spins and no net moment, and the values are for another.", "This is the lowest state found from ten collinear starts. The list's distances and energies, per Mn or Cr atom, are from rougher runs with fewer k-points, on the structure relaxed from parallel spins. With the full k-points, and relaxed only where that promised a gain, the best other state lies 0.1 meV per Mn or Cr atom higher. The gap depends on the order: in r²SCAN and on the same k-points, another state, with opposed spins and no net moment, has a gap of 0.35 eV. The list leaves out further states, from +20 up.", "Calculated moments can open a gap as narrow as this crystal's in one that is really a metal, as r²SCAN's do in TaSe₂, though a real gap may also be wider."]}}